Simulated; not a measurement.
{"material": "amorphous Ge₃₁Sb₃₁Se₃₈", "nominal_atomic_percent": {"Ge": 31.0, "Sb": 31.0, "Se": 38.0}, "how_its_cells_were_made": "A learned potential (a NEP) cooled 6 melts of about 100 atoms (starting temperature 1200 K) at 0.7 K/ps, under 0.3 GPa, and another, PET-MAD, annealed them. VASP, in r²SCAN+rVV10 without spin, then relaxed each glass's atoms and volume at 0 K. The melts were cooled under a load, which was chosen to bring six trial glasses near their measured densities. So fast a quench leaves more disorder than a real glass has, and the composition may really crystallise or unmix.", "cell": "Number 3 of 6. One cell's values scatter about the glass's.", "atoms_in_the_cell": {"Ge": 30, "Sb": 30, "Se": 37}, "structure": {"method": "A learned potential's quench, last relaxed in r²SCAN+rVV10 by our DFT code.", "cubic_cell_side_angstrom": 14.149, "positions_angstrom": {"Ge": [[6.01, 8.71, 6.11], [1.32, 2.6, 11.76], [0.39, 2.93, 0.08], [0.7, 4.9, 4.64], [2.68, 0.64, 8.14], [13.1, 13.91, 7.26], [4.31, 0.17, 3.45], [1.56, 4.45, 8.32], [7.97, 11.9, 12.63], [3.28, 6.15, 7.87], [2.61, 8.17, 1.28], [1.12, 12.87, 7.89], [4.7, 9.06, 4.04], [5.3, 4.33, 11.25], [8.59, 0.14, 11.94], [3.89, 4.8, 2.27], [8.84, 8.57, 13.93], [4.46, 7.34, 9.63], [9.83, 11.99, 1.49], [11.1, 12.45, 7.36], [9.71, 6.73, 3.17], [12.3, 4.59, 2.86], [11.92, 7.2, 7.12], [3.21, 1.52, 10.41], [2.42, 2.87, 1.62], [5.52, 1.21, 1.52], [4.79, 5.69, 0.17], [1.9, 11.34, 13.57], [7.42, 13.79, 1.54], [11.88, 12.85, 3.95]], "Sb": [[4.88, 13.46, 7.34], [5.99, 1.14, 5.36], [13.06, 13.61, 13.27], [9.02, 5.71, 8.53], [7.29, 4.72, 0.24], [12.47, 2.31, 7.64], [4.75, 9.65, 8.29], [11.0, 5.63, 13.35], [7.56, 11.38, 9.19], [2.69, 8.46, 11.28], [8.01, 13.34, 4.53], [4.05, 11.77, 4.78], [1.24, 11.4, 5.58], [6.23, 3.47, 2.73], [6.58, 14.13, 9.68], [11.61, 2.02, 10.4], [0.6, 11.64, 10.18], [0.57, 8.84, 9.39], [8.19, 10.24, 5.98], [11.92, 7.56, 11.42], [10.5, 10.8, 9.39], [0.85, 7.67, 13.3], [8.86, 13.87, 7.25], [9.78, 2.34, 6.61], [3.1, 6.77, 3.96], [4.66, 14.0, 11.84], [6.68, 9.09, 2.14], [3.31, 11.45, 11.23], [4.61, 5.04, 5.88], [2.28, 8.67, 7.11]], "Se": [[6.87, 3.0, 12.33], [13.49, 5.04, 0.69], [10.03, 10.78, 13.4], [6.76, 6.45, 6.33], [14.13, 5.59, 6.9], [0.34, 4.34, 10.39], [8.76, 3.14, 8.93], [6.36, 12.0, 0.25], [10.26, 5.55, 6.26], [9.65, 8.87, 7.8], [1.32, 13.59, 14.14], [7.25, 6.57, 2.58], [13.89, 13.81, 4.91], [14.02, 10.05, 13.18], [13.29, 2.9, 4.08], [11.66, 5.92, 9.38], [9.32, 7.39, 11.77], [12.31, 11.86, 1.86], [10.93, 7.64, 0.88], [3.81, 1.84, 14.14], [2.25, 1.39, 3.5], [4.54, 3.27, 9.3], [2.66, 10.6, 1.54], [10.33, 0.5, 3.78], [8.9, 9.64, 3.56], [9.38, 0.28, 0.2], [13.92, 0.78, 11.02], [6.36, 6.37, 10.68], [13.1, 6.59, 3.83], [1.89, 2.55, 6.84], [4.75, 8.07, 14.14], [12.54, 1.66, 0.35], [10.02, 4.27, 2.49], [6.87, 10.18, 11.39], [11.41, 11.05, 5.43], [3.37, 4.99, 12.49], [10.69, 13.73, 10.73]]}}, "density": {"method": "The volume that VASP's r²SCAN+rVV10 gave after the learned potential's quench.", "known_error": "It was about 4% under the measured density in 32 chalcogenide glasses and films.", "g_per_cm3": 5.13}, "thermal_conductivity": {"method": "Calculated by the harmonic theory of Allen and Feldman, in r²SCAN+rVV10 without spin, by our plane-wave PAW DFT code. That relaxed the cell's atoms again at its volume, to 0.003 eV/Å, and found its force constants by perturbation theory, at 300 eV and Γ. They were interpolated to 4×4×4 wavevectors. The long-ranged forces of the Born charges are left out in this cell, where the filled and empty levels at that k-point, which may be a defect's, lie within 0.5 eV, and the levels there are smeared by 0.05 eV. A mode's diffusivity sums its couplings to the others by the heat flux, and we gave that sum's delta function a Gaussian's standard deviation of 0.39 meV, which is four spacings of the lower half of the modes. The modes have Bose–Einstein statistics, and the structure is frozen at every temperature. Anharmonicity, the long free paths of sound waves, any electrons' heat and a film's interfaces are left out.", "known_error": "It usually reads low, and it failed its check on changes. For about 35 chalcogenide glasses and films at room temperature, it gave a median of about 0.75 of the measured value, and 0.6 to 1.15 for eight in ten. Most bulk selenides read about 0.7, as did Ge₂Sb₂Te₅, the best-measured film, while one laboratory's films and two Te-rich glasses mostly read high. It followed the changes among bulk Ge–Ga–Se glasses, but among like tellurides it did worse than assuming none. Other temperatures are unchecked, and many such glasses soften or crystallise below 600 K.", "at_300_k_w_per_m_k": 0.164, "along_x_y_and_z_at_300_k_w_per_m_k": [0.154, 0.163, 0.174], "by_temperature_w_per_m_k": {"100 K": 0.15, "150 K": 0.158, "200 K": 0.161, "250 K": 0.163, "300 K": 0.164, "400 K": 0.165, "500 K": 0.165, "600 K": 0.165}}, "run_times": ["r²SCAN+rVV10 relaxation, perturbation theory and Allen–Feldman sums in our DFT code (97 atoms): 847 s on 16 vCPUs (AMD EPYC)."]}